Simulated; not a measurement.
{"title": "The residual resistivity of Ta2N (anti-CdI2 type) with vacancies on sites of Ta, 6.1 for each 100 of all its sites, which is 9% of its Ta sites", "composition, at.%": {"Ta": 64.5, "N": 35.5}, "the perfect crystal": "Ta2N (anti-CdI2 type), P-3m1 (164)", "series": ["The residual resistivity of Ta2N (anti-CdI2 type) with vacancies on sites of Ta", "The residual resistivity of Ta2N (anti-CdI2 type) with defects, about 6 for each 100 of all the crystal's sites", "The residual resistivity of nitrides with vacancies on sites of the other element, about 6 for each 100 of all the crystal's sites"], "method": "The Kubo–Greenwood formula, summed by our own script on the levels and velocities of plane-wave PAW DFT in VASP 6.6.1, in r²SCAN, PBEsol and LDA, all on structures that PBEsol relaxed at 520 eV on 2×2×2 k-points. Each method has one self-consistent run on each cell, on 8 other inequivalent k-points, at 400 eV, with a Gaussian smearing of 0.1 eV and the PBE PAW datasets N and Ta. The runs have no spin, and no moments were tried. A periodic cell conducts perfectly by itself, so each one's conductivity, as a mean over directions, was summed with an added scattering rate η of 0.1 to 0.5 eV (a Lorentzian's half width), and fitted to 1/(ρ + aη) + cη. The result is the cells' mean ρ, and the extrapolation is our own. The atoms are at rest, so it leaves out phonons, as well as grain boundaries, surfaces, spin–orbit coupling and localisation beyond the cell.", "structures found by": "Three supercells of different shapes each had 132 Ta and 66 N sites. In each, 12 random Ta atoms were taken out. Each cell was shaken and relaxed on the learned potential PET-MAD, and PBEsol then relaxed its atoms and its cell. The disorder is frozen in, and wasn't annealed. We didn't calculate whether the crystal would hold so much, or would hold it in this form, so a real film may instead have other defects, clusters or a second phase.", "our tests": "We compared about 680 of our results with about 3 defects for each 100 sites, in PBEsol, with the dilute limit by another method and program, which they needn't match exactly. In hosts with ample carriers, about 530 defects with no spin gave a median of 0.99 times that limit, with four fifths between 0.78 and 1.22 times, and all between 0.3 and 2.5. Another 70 weak scatterers, whose limit is under 5 µΩ·cm, gave 0.8 to 2.3 times, and 34 that were run with spin 0.2 to 1.9. In semimetals and other hosts with few carriers, 46 gave 0.1 to 3.3 times. That leaves out the cases that we call unresolved and ten whose guests lay in another place, and no larger amount was compared. The functionals share these errors, so their spread is no bound on them.", "lab check": "This method narrowly passed its lab check on crystals. r²SCAN (or PBEsol, for three with moments) was off by a factor of 1.32 on average, where our limit for passing is 1.35, against the measured residual resistivities of 21 crystals with 2 to 26% of vacancies or solutes. It gave 0.6 to 1.3 times the measured value, but 3.5 times for one nitride whose perfect crystal is unstable. It put in the right order all ten pairs that differ only in amount, and whose measured values differ by over 20%. None had interstitials or exchanged atoms, and none was of NiAl, TiN, Ru, Mo, Rh or Ir.", "results": {"r²SCAN": {"the residual resistivity, in µΩ·cm": 123, "the same from each cell alone, µΩ·cm": [130, 126, 113], "the same from η of 0.2 to 0.6 eV, µΩ·cm": 124, "the same for the perfect crystal, which should give zero, µΩ·cm": 1.1, "states at the Fermi level, per eV and atom": 0.36, "the perfect crystal's states there": 0.37}, "PBEsol": {"the residual resistivity, in µΩ·cm": 124, "the same from each cell alone, µΩ·cm": [131, 126, 115], "the same from η of 0.2 to 0.6 eV, µΩ·cm": 126, "the same for the perfect crystal, which should give zero, µΩ·cm": 1.0, "states at the Fermi level, per eV and atom": 0.39, "the perfect crystal's states there": 0.37}, "LDA": {"the residual resistivity, in µΩ·cm": 124, "the same from each cell alone, µΩ·cm": [131, 126, 116], "the same from η of 0.2 to 0.6 eV, µΩ·cm": 126, "the same for the perfect crystal, which should give zero, µΩ·cm": 1.0, "states at the Fermi level, per eV and atom": 0.39, "the perfect crystal's states there": 0.38}}, "the methods' range, as % of their mean": 1, "the resistivity over the number of defects for each 100 of all the sites, µΩ·cm": {"r²SCAN": 20, "PBEsol": 20, "LDA": 20}, "each element's rough share of the states at the Fermi level within the atoms' spheres, in r²SCAN, %": {"Ta": 93, "N": 7}, "the relaxed cells, in PBEsol": {"density, g/cm³": 14.7, "the perfect crystal's density, g/cm³": 15.8, "swelling over the perfect crystal with as many sites, % by volume (unsure by 0.5 points or more)": -1.8, "the largest principal strain of any cell against the perfect crystal, at equal volumes, % (unsure by up to 2 points)": 0.9, "rms move of the atoms from their sites, Å": 0.07, "shortest and typical distance from an atom of the first element to the nearest of the second, Å": {"N–N": [2.9, 3.01], "N–Ta": [1.93, 2.11], "Ta–Ta": [2.8, 2.91]}}, "the first cell": {"vectors, Å": [[6.092, -5.301, 9.65], [9.154, 10.598, -0.012], [-7.605, 7.918, 9.625]], "atoms, Å": [["N", 15.19, 5.3, 9.66], ["N", -1.48, 2.65, 4.82], ["N", -1.51, 2.64, 9.62], ["N", -1.51, 2.6, 14.48], ["N", -3.01, 5.26, 9.65], ["N", -3.06, 5.26, 14.47], ["N", -4.58, 7.93, 9.66], ["N", 4.61, -2.63, 9.61], ["N", 3.03, 0.0, 4.84], ["N", 3.07, -0.02, 9.66], ["N", 3.1, -0.02, 14.45], ["N", 1.52, 2.62, 4.82], ["N", 1.52, 2.6, 9.68], ["N", 1.6, 2.63, 14.48], ["N", 0.08, 5.33, 4.84], ["N", 0.05, 5.26, 9.62], ["N", 0.05, 5.28, 14.47], ["N", -1.5, 7.93, 9.62], ["N", -1.5, 7.93, 14.47], ["N", -3.04, 10.61, 9.64], ["N", 7.58, -2.7, 9.63], ["N", 6.06, -0.01, 9.63], ["N", 4.59, 2.68, 4.84], ["N", 4.61, 2.63, 9.66], ["N", 4.68, 2.65, 14.51], ["N", 3.07, 5.25, 4.85], ["N", 3.05, 5.29, 9.68], ["N", 3.12, 5.26, 14.48], ["N", 1.59, 7.88, 4.7], ["N", 1.52, 7.89, 9.63], ["N", 1.56, 7.92, 14.46], ["N", -0.04, 10.58, 9.65], ["N", -1.54, 13.25, 9.64], ["N", 9.18, 0.02, 9.61], ["N", 7.6, 2.68, 4.84], ["N", 7.66, 2.65, 9.64], ["N", 6.06, 5.31, 4.84], ["N", 6.11, 5.25, 9.62], ["N", 6.12, 5.28, 14.35], ["N", 4.58, 8.01, 4.85], ["N", 4.57, 7.97, 9.61], ["N", 4.57, 7.94, 14.42], ["N", 3.06, 10.58, 4.78], ["N", 3.04, 10.6, 9.58], ["N", 3.06, 10.59, 14.46], ["N", 1.52, 13.24, 9.59], ["N", -0.01, 15.9, 9.66], ["N", 10.62, 2.6, 9.63], ["N", 9.12, 5.3, 4.81], ["N", 9.15, 5.3, 9.6], ["N", 7.54, 7.96, 4.77], ["N", 7.62, 7.91, 9.63], ["N", 7.65, 7.91, 14.42], ["N", 6.08, 10.55, 4.84], ["N", 6.08, 10.57, 9.6], ["N", 6.11, 10.55, 14.45], ["N", 4.54, 13.19, 4.82], ["N", 4.58, 13.25, 9.61], ["N", 4.57, 13.22, 14.45], ["N", 3.03, 15.88, 9.63], ["N", 12.23, 5.36, 9.57], ["N", 10.67, 7.94, 4.81], ["N", 10.65, 7.91, 9.6], ["N", 9.14, 10.58, 4.8], ["N", 9.17, 10.53, 9.62], ["N", 9.15, 10.54, 14.45], ["Ta", -0.03, 1.81, 1.22], ["Ta", 1.53, 0.87, 3.56], ["Ta", -1.5, 4.43, 6.06], ["Ta", 0.07, 3.46, 8.43], ["Ta", -1.47, 4.37, 10.9], ["Ta", 0.04, 3.48, 13.27], ["Ta", -1.51, 4.42, 15.67], ["Ta", 0.01, 3.43, 18.03], ["Ta", -3.08, 7.04, 10.81], ["Ta", -1.5, 6.14, 13.22], ["Ta", 4.58, -0.89, 6.06], ["Ta", 6.15, -1.73, 8.42], ["Ta", -4.63, 9.75, 10.86], ["Ta", 4.58, 0.89, 3.6], ["Ta", 4.62, -0.92, 10.88], ["Ta", 0.01, 3.5, 3.57], ["Ta", 3.02, 1.73, 6.07], ["Ta", 4.53, 0.93, 8.4], ["Ta", 3.07, 1.77, 10.87], ["Ta", 4.68, 0.88, 13.24], ["Ta", -2.93, 7.08, 6.05], ["Ta", -1.55, 6.13, 8.42], ["Ta", 1.52, 4.43, 6.1], ["Ta", 1.56, 4.34, 10.88], ["Ta", 3.13, 3.51, 13.25], ["Ta", 1.59, 4.38, 15.72], ["Ta", -3.1, 8.75, 8.41], ["Ta", 0.24, 7.15, 6.02], ["Ta", 1.59, 6.04, 8.44], ["Ta", 0.03, 7.03, 10.86], ["Ta", 1.57, 6.15, 13.22], ["Ta", 0.04, 7.05, 15.68], ["Ta", 1.49, 6.16, 18.09], ["Ta", -1.54, 9.68, 10.86], ["Ta", 0.01, 8.81, 13.21], ["Ta", 6.09, 1.78, 6.09], ["Ta", 7.64, 0.84, 8.45], ["Ta", 4.49, 4.45, 1.27], ["Ta", 6.09, 3.62, 3.6], ["Ta", 3.12, 3.52, 3.56], ["Ta", 6.13, 1.68, 10.88], ["Ta", 1.73, 6.08, 3.62], ["Ta", 4.51, 4.41, 5.96], ["Ta", 6.14, 3.46, 8.48], ["Ta", 4.55, 4.42, 10.8], ["Ta", 6.17, 3.52, 13.21], ["Ta", 4.78, 4.5, 15.66], ["Ta", 0.01, 8.79, 8.39], ["Ta", 3.09, 7.07, 10.83], ["Ta", 4.6, 6.2, 13.21], ["Ta", 3.12, 7.03, 15.68], ["Ta", -1.54, 11.46, 8.39], ["Ta", 3.09, 8.83, 8.44], ["Ta", 1.52, 9.7, 10.82], ["Ta", 3.02, 8.84, 13.19], ["Ta", 1.54, 9.7, 15.71], ["Ta", 3.11, 8.84, 17.98], ["Ta", -0.03, 12.38, 10.85], ["Ta", 1.53, 11.43, 13.18], ["Ta", 6.02, 7.19, 1.19], ["Ta", 7.57, 6.17, 3.63], ["Ta", 9.13, 1.75, 10.91], ["Ta", 7.63, 4.48, 6.09], ["Ta", 9.25, 3.53, 8.45], ["Ta", 7.69, 4.42, 10.88], ["Ta", 3.11, 8.74, 3.62], ["Ta", 6.07, 7.13, 5.93], ["Ta", 7.49, 6.13, 8.36], ["Ta", 6.06, 7.03, 10.8], ["Ta", 7.62, 6.13, 13.23], ["Ta", 1.5, 11.49, 8.4], ["Ta", 4.52, 9.73, 6.03], ["Ta", 6.08, 8.78, 8.35], ["Ta", 4.57, 9.75, 10.87], ["Ta", 6.12, 8.76, 13.24], ["Ta", 4.6, 9.62, 15.65], ["Ta", -0.03, 14.21, 8.39], ["Ta", 3.02, 12.31, 5.98], ["Ta", 4.58, 11.5, 8.35], ["Ta", 3.04, 12.37, 10.84], ["Ta", 4.58, 11.46, 13.23], ["Ta", 2.98, 12.38, 15.66], ["Ta", 1.52, 14.98, 10.89], ["Ta", 3.01, 14.11, 13.25], ["Ta", 7.42, 9.8, 1.14], ["Ta", 9.16, 8.77, 3.61], ["Ta", 6.05, 8.82, 3.48], ["Ta", 10.78, 6.1, 8.5], ["Ta", 9.15, 7.01, 10.8], ["Ta", 10.7, 6.17, 13.15], ["Ta", 7.63, 9.66, 6.02], ["Ta", 9.13, 8.85, 8.35], ["Ta", 7.61, 9.67, 10.85], ["Ta", 9.19, 8.82, 13.17], ["Ta", 7.61, 9.63, 15.71], ["Ta", 3.05, 14.19, 8.38], ["Ta", 6.12, 12.34, 6.02], ["Ta", 7.61, 11.47, 8.4], ["Ta", 6.1, 12.36, 10.86], ["Ta", 7.63, 11.43, 13.24], ["Ta", 6.13, 12.35, 15.7], ["Ta", 7.61, 11.45, 18.06], ["Ta", 4.6, 14.98, 6.04], ["Ta", -3.06, 3.55, 8.39], ["Ta", 4.59, 15.04, 10.82], ["Ta", 6.1, 14.09, 13.22], ["Ta", 12.14, 7.05, 6.06], ["Ta", 13.71, 6.2, 8.4], ["Ta", -6.12, 7.03, 10.84], ["Ta", -4.53, 6.16, 13.2], ["Ta", 7.62, 11.44, 3.58], ["Ta", 1.48, -0.96, 6.05], ["Ta", 3.04, -1.81, 8.43], ["Ta", 10.72, 9.62, 10.84], ["Ta", 3.06, -1.76, 13.24], ["Ta", 0.01, 1.75, 6.08], ["Ta", 1.55, 0.89, 8.43], ["Ta", -0.02, 1.68, 10.91], ["Ta", 1.57, 0.88, 13.25], ["Ta", 0.04, 1.73, 15.69]]}, "run_times": ["relaxations with the learned potential PET-MAD, and not DFT, 4 runs (186 to 198 atoms): 19 to 35 s each on 4 vCPUs (Intel Xeon).", "PBEsol relaxation, in VASP, 4 runs (186 to 198 atoms): 1,552 to 2,311 s each on 32 vCPUs (AMD EPYC).", "r²SCAN single point with optical matrix elements, in VASP, 6 runs (186 to 198 atoms): 1,118 to 2,467 s each on 32 vCPUs (AMD EPYC, Intel Xeon).", "PBEsol single point with optical matrix elements, in VASP, 6 runs (186 to 198 atoms): 949 to 1,427 s each on 32 vCPUs (AMD EPYC, Intel Xeon).", "LDA single point with optical matrix elements, in VASP, 6 runs (186 to 198 atoms): 1,019 to 1,601 s each on 32 vCPUs (AMD EPYC)."]}